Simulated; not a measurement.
{"formula": "Tl2Au4S3", "space_group": "Pmmn", "property": "lattice thermal conductivity", "of": {"temperature_K": 300}, "method": {"name": "the phonons' Boltzmann equation with three-phonon, four-phonon and isotope scattering, and wave-like tunnelling between branches, on forces from r²SCAN", "program": "The DFT code, phono3py 4.13 and FourPhonon 1.3, with our own scripts for the force constants", "known_error": "In our test of r²SCAN near 300 K on 7 crystals with such strongly damped phonons, it was typically a factor of 1.4 from the measured value, and mostly too low."}, "notes": ["The conductivity is a mean over directions, for the perfect lattice as it is at 0 K, whether or not that survives to this temperature.", "The force constants were fitted to the forces in 78 randomly displaced supercells, with Born charges found by perturbation theory with r²SCAN.", "The strongest bonds set the cubic forces' share, which says little of a loosely held atom.", "The carriers' medians are weighted by the heat that each mode carries, and that of the free path needn't be the product of the other two. These medians follow whichever modes still carry the heat, so more scattering can raise them.", "The carriers' speed along a direction is only its part that way, and the figures that name no direction are of the mean.", "Branches are counted from the lowest at each wavevector.", "The phonons' mesh has 385 wavevectors, and a listed mode's share of the heat is that of all its equivalent wavevectors together. The modes nearest Γ also stand for the longer waves that the mesh misses, so their shares, and those of the lowest frequencies, depend on the mesh. The four-phonon rates are sampled at random, so the lifetime and share of a mode that is scattered mostly that way can be far off.", "Tunnelling between branches is in the conductivity, and is left out of the shares of the heat and of the medians.", "An element's sites are numbered in the order in which the structure lists them.", "Wavevectors q are in the reciprocal axes of the conventional cell.", "The vibrations are calculated without spin–orbit coupling, which can shift them with such heavy atoms.", "The remaining notes are on the crystal's structure and ground state.", "The gap in r²SCAN is typically 20 to 30% too narrow, by our tests.", "With spin–orbit coupling a gap in r²SCAN is usually too narrow, so it needn't be nearer the real one than the gap without."], "caution": "Some of these results are doubtful; see the notes after them.", "values": {"conductivity_W_per_m_K": 0.48, "conductivity_by_axis_W_per_m_K": {"a": 0.78, "b": 0.29, "c": 0.36}, "isotopically_pure_conductivity_W_per_m_K": 0.48, "conductivity_in_100_nm_grains_W_per_m_K": 0.43, "conductivity_by_axis_within_one_100_nm_grain_W_per_m_K": {"a": 0.72, "b": 0.27, "c": 0.32}, "frequency_below_which_heat_is_carried_in_100_nm_grains_cm-1": {"50%": 27, "90%": 153}, "percent_of_heat_by_the_lowest_three_branches_in_100_nm_grains": 41, "lattice_thermal_diffusivity_mm2_per_s": 0.3, "isochoric_heat_capacity_MJ_per_m3_K": 1.59, "heat_carriers": {"median_free_path_nm": 3.7, "median_speed_km_per_s": 0.94, "median_lifetime_ps": 3.9, "percent_of_heat_capacity_that_carries_half_the_heat": 2.9}, "heat_carriers_along_the_best_direction": {"median_speed_km_per_s": 0.91, "median_lifetime_ps": 2.7, "percent_of_heat_capacity_that_carries_half_the_heat": 2.9}, "heat_carriers_along_the_worst_direction": {"median_speed_km_per_s": 0.69, "median_lifetime_ps": 8.6, "percent_of_heat_capacity_that_carries_half_the_heat": 0.41}, "frequency_below_which_heat_is_carried_cm-1": {"50%": 23, "90%": 105}, "percent_of_heat_by_frequency_cm-1": {"0 to 50": 69, "50 to 100": 18, "100 to 150": 3, "150 to 200": 1, "200 to 250": 0, "250 to 300": 6, "over 300": 2}, "percent_of_heat_by_branch": {"1": 15, "2": 15, "3": 16, "4": 4, "5": 3, "6": 2, "7 to 54": 44}, "modes_that_carry_the_most_heat": [{"branch": 3, "at": "q = (1/7, 0, 0)", "equivalent_wavevectors": 2, "frequency_cm-1": 15, "speed_km_per_s": 2.4, "lifetime_ps": 28, "percent_of_heat": 4.3}, {"branch": 3, "at": "q = (1/7, 1/5, 0)", "equivalent_wavevectors": 4, "frequency_cm-1": 17, "speed_km_per_s": 2.1, "lifetime_ps": 16, "percent_of_heat": 3.0}, {"branch": 3, "at": "q = (0, 0, 1/11)", "equivalent_wavevectors": 2, "frequency_cm-1": 12, "speed_km_per_s": 1.9, "lifetime_ps": 25, "percent_of_heat": 2.5}, {"branch": 1, "at": "q = (1/7, 0, 1/11)", "equivalent_wavevectors": 4, "frequency_cm-1": 9, "speed_km_per_s": 1.1, "lifetime_ps": 42, "percent_of_heat": 2.1}, {"branch": 3, "at": "q = (0, 1/5, 0)", "equivalent_wavevectors": 2, "frequency_cm-1": 10, "speed_km_per_s": 1.8, "lifetime_ps": 23, "percent_of_heat": 1.6}, {"branch": 2, "at": "q = (1/7, 1/5, 1/11)", "equivalent_wavevectors": 8, "frequency_cm-1": 12, "speed_km_per_s": 1.2, "lifetime_ps": 14, "percent_of_heat": 1.5}, {"branch": 1, "at": "q = (1/7, 1/5, 1/11)", "equivalent_wavevectors": 8, "frequency_cm-1": 9, "speed_km_per_s": 0.87, "lifetime_ps": 25, "percent_of_heat": 1.5}, {"branch": 2, "at": "q = (0, 1/5, 1/11)", "equivalent_wavevectors": 4, "frequency_cm-1": 8, "speed_km_per_s": 0.96, "lifetime_ps": 35, "percent_of_heat": 1.4}], "heat_capacity_weighted_anharmonic_linewidth_percent_of_frequency": 6.0, "cubic_forces_at_classical_thermal_displacements_percent_of_harmonic": 23, "four_phonon_percent_of_heat_carrying_phonons_scattering": 23, "tunnelling_percent_of_conductivity": 24}, "structure": {"origin_choice": 2, "cell": {"a": 7.574, "b": 12.181, "c": 4.804}, "sites": [["Tl", "4f", 0.5257, 0.25, 0.2615], ["Au", "4c", 0, 0, 0], ["Au", "4e", 0.25, 0.0918, 0.5551], ["S", "2a", 0.25, 0.25, 0.8245], ["S", "4e", 0.25, 0.5568, 0.2487]], "relaxed_in": "r²SCAN", "starting_structure": "a measured one from the Crystallography Open Database"}, "ground_state": {"method": "r²SCAN", "program": "dft", "energy_above_hull_meV_per_atom": 0, "magnetic_order": "none"}, "notes_on_the_results": {"notes": ["The conductivity would be 29% higher without four-phonon scattering, and 1% lower in the relaxation-time approximation.", "Our own correction for the longest sound waves, which phono3py's mesh samples poorly, gives 8% of the conductivity.", "The grains' walls are taken to scatter every phonon. The conductivity in grains includes 0.11 W/(m K) of tunnelling, which was calculated again with the walls' scattering added to the modes' widths. The values by axis within one grain include tunnelling.", "Tunnelling isn't calculated again for the mean values without four-phonon scattering and with one isotope of each element, but is held at 0.11 W/(m K).", "By the fitted force constants, the lowest optical mode at Γ is 15 cm⁻¹, with 76% of its kinetic energy on Tl and 18% on Au (15% on Au1); and the lowest mode of the waves that double the cell, at q = (0, 1/2, 0), is 11 cm⁻¹, moving the atoms mostly along a, with 47% of its kinetic energy on Tl and 46% on Au (23% on Au1 and 23% on Au2). Under 40 cm⁻¹ the fit can be off by tens of cm⁻¹, and can hide a weak instability. A mode can be low because its atoms are heavy, so these shares needn't show which atom is held most loosely.", "At 300 K its phonons are strongly damped. Heat then also shifts their frequencies, which is left out, and can change the value by a third or more.", "A separate calculation of its harmonic spectrum, by frozen waves, found no imaginary mode at its own wavevectors.", "The remaining notes are on the crystal's structure and ground state.", "Its volume ends 6% larger than in the measured structure from which it began, which is beyond the usual error."]}, "run_times": {"this_property": ["Drawing of randomly displaced supercells: 1 s on 4 vCPUs (AMD EPYC).", "r²SCAN single point, 82 runs: from 14 s (72 atoms, 4 k-points) to 71 s (90 atoms, 12 k-points) on 16 vCPUs (AMD EPYC), summing to 36 min.", "r²SCAN DFPT permittivity and Born charges with their ground state (18 atoms, 60 k-points, further k-points of its own for the field's response): 84 s on 16 vCPUs (AMD EPYC).", "phono3py and FourPhonon, phonon Boltzmann transport with three-phonon scattering and randomly sampled four-phonon processes, after a fit of force constants to given forces (18 atoms, 385 three-phonon q-points): 3.6 min on 16 vCPUs (AMD EPYC).", "Together these used 11 vCPU-hours."]}}